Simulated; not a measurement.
{"formula": "Y6CoBi2", "space_group": "Imm2", "property": "magnetic ground state among collinear orders", "method": {"name": "r²SCAN+rVV10", "program": "dft", "known_error": "On metals of V to Ni other than oxides and halides in our tests, it told rightly whether a magnet has a net moment or is an antiferromagnet in 82 of 96, made strong magnets' net moments 14% too large on average, and gave moments to 13 of 22 that have no magnetic order. Its competing phases and elements may have used one too. Put on one zero, their energies agreed within 0.13 meV per atom in nine of ten, but about one magnetic run in fifty ended in another state."}, "notes": ["The moments are spins alone, and a site's is that within a sphere whose radius is about 0.4 of its atom's shortest bond.", "A label such as Y2 counts that element's sites, in the structure's order.", "The values with spin–orbit coupling rest on a further run, with no atom moved and the spins started along c. All the others leave it out.", "The polarisation is averaged over about 0.1 eV.", "Moments that are too large can reverse the polarisation's sign, as they do in iron.", "r²SCAN puts the magnetic metals Cr, Fe and Co too low in energy beside many of their compounds, so one that has been made can seem unstable, most of all where that element is among its competing phases.", "In our tests, without rVV10, r²SCAN made most magnetic metals' net moments too large, a few by over half. A weak moment can be several times too large, and even a large one may not be real."], "caution": "Some of these results are doubtful; see the notes after them.", "structure": {"cell": {"a": 8.325, "b": 14.439, "c": 8.326}, "sites": [["Y", "2a", 0, 0, 0], ["Y", "2b", 0, 0.5, 0.4629], ["Y", "4c", 0.2362, 0, 0.6183], ["Y", "4d", 0, 0.2011, 0.5708], ["Y", "4d", 0, 0.2997, 0.093], ["Y", "8e", 0.2313, 0.3833, 0.7659], ["Co", "2a", 0, 0, 0.3622], ["Co", "2b", 0, 0.5, 0.9179], ["Bi", "8e", 0.2439, 0.1669, 0.8824]], "relaxed_in": "r²SCAN+rVV10", "starting_structure": "a calculated one from the Materials Project"}, "values": {"magnetic_order": "ferrimagnetic", "kind_of_order_is_decided_in_this_method": true, "net_moment_μB_per_formula_unit": 3.77, "magnetisation_T": 0.18, "site_moments_μB": {"Y2": 0.46, "Y1": 0.11, "Y4": 0.34, "Y5": 0.31, "Y3": 0.16, "Y6": 0.19, "Co2": -1.2, "Co1": 1.48}, "spin_polarisation_at_fermi_level_percent": 32, "with_spin_orbit": {"sizes_of_spin_moments_μB": {"Y": {"from": 0.11, "to": 0.46}, "Co": {"from": 1.19, "to": 1.47}}, "net_spin_moment_μB_per_formula_unit": 3.77}, "without_it_on_the_same_k_points": {"sizes_of_spin_moments_μB": {"Y": {"from": 0.11, "to": 0.46}, "Co": {"from": 1.2, "to": 1.48}}, "net_spin_moment_μB_per_formula_unit": 3.76}, "list_of_orders_from_another_structure_or_filling": [{"order": "parallel spins", "energy_meV_per_magnetic_atom": 0}, {"order": "spins opposed in none of the Co–Co pairs at 4.15 Å and 1/3 at 8.33 Å", "energy_meV_per_magnetic_atom": 61}, {"order": "spins opposed in none of the Co–Co pairs at 4.15 Å and 2/3 at 8.33 Å", "energy_meV_per_magnetic_atom": 101}, {"order": "the ground state's order (spins opposed in all of the Co–Co pairs at 4.15 Å and 2/3 at 8.33 Å)", "energy_meV_per_magnetic_atom": 114}]}, "ground_state": {"method": "r²SCAN+rVV10", "program": "dft", "energy_above_hull_meV_per_atom": 13}, "notes_on_the_results": {"notes": ["By their coarse meshes of k-points, the list's energies can be several meV off.", "The runs in the list of orders had another structure, spin state or filling of the orbitals than the ground state, so their energies don't measure the coupling of its spins.", "The crystal's relaxation began in space group P-62m with 9 atoms in the primitive cell, and didn't keep that symmetry.", "Spins are opposed in all of the Co1–Co2 pairs at 4.19 Å.", "This is the lowest state found from six collinear starts. The list's distances and energies, per Co, are from rougher runs with fewer k-points, on the structure relaxed from parallel spins. With the two compared states relaxed and with the full k-points, this state lies 19.0 meV per Co below parallel spins. The list leaves out further states, from +272 up.", "This order ends lower than in the list, after a relaxation that shifts atoms by up to 0.29 Å."]}}